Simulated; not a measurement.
{"formula": "SeO2", "space_group": "Pmc2_1", "property": "point defect", "of": {"defect": "O vacancy", "site": ["O", "2a", 0, 0.3264, 0.474]}, "method": {"name": "r²SCAN+rVV10 supercell at one k-point, searched from several starting structures in PBEsol, corrected for its size, and set against HSE06's band edges", "program": "VASP 6.6.1, with our DFT code for the band edges and the permittivity, and pydefect 0.10.1 for the correction", "known_error": "Seven anion vacancies' levels were 0.6 eV from measured ones on average; formation energies were 0.5 eV off for Schottky and Frenkel pairs, nearly all in halides, and a like calculation of neutral oxygen vacancies was 0.8 eV off."}, "notes": ["Only the nearest neighbours are listed, so longer bonds may be left out.", "The remaining notes are on the crystal's structure and ground state.", "The gap in r²SCAN+rVV10 is typically 20 to 30% too narrow, by our tests."], "caution": "Some of these results are doubtful; see the notes after them.", "structure": {"cell": {"a": 5.081, "b": 4.496, "c": 14.602}, "sites": [["Se", "2a", 0, 0.0252, 0], ["Se", "2a", 0, 0.4576, 0.2522], ["Se", "2b", 0.5, 0.1651, 0.6892], ["Se", "2b", 0.5, 0.4123, 0.9418], ["O", "2a", 0, 0.1024, 0.2321], ["O", "2a", 0, 0.3264, 0.474], ["O", "2b", 0.5, 0.0254, 0.5864], ["O", "2b", 0.5, 0.4428, 0.3397], ["O", "4c", 0.249, 0.4409, 0.669], ["O", "4c", 0.2502, 0.1366, 0.9195]], "relaxed_in": "r²SCAN+rVV10", "starting_structure": "a calculated one from the Materials Project"}, "values": {"stable_charges": null, "transition_levels": null, "formation_energy_with_fermi_level_at_valence_band_top_eV": null, "formation_energy_with_fermi_level_in_mid_gap_eV": null}, "ground_state": {"method": "r²SCAN+rVV10", "program": "our DFT code", "energy_above_hull_meV_per_atom": 0, "magnetic_order": "none"}, "notes_on_the_results": {"notes": ["Charges from +2 to −4 were calculated, in a supercell of 96 atoms whose images lie 10.2 Å apart. There, at one mean-value k-point, away from Γ, VASP relaxed 16 defect structures with PBEsol, and then, with r²SCAN+rVV10, the best at each charge that the defect held. A relaxation stops, often at its first step in the second functional, once it is predicted to gain under 4 meV more in the first or 8 meV in the second, and that gain is counted. One that runs out of steps may have up to 50 meV left. The size correction (after Kumagai and Oba) uses a static permittivity of 5.8 to 18.0 by axis. Of two sites it is on the one that is lowest at a charge of +2, by 0.08 eV in PBEsol. Its other charges were started only there, and on another site its levels may differ. Of the six sites that O has, only three were calculated.", "The band edges are HSE06's, by our DFT code, 5.1 eV apart. Aligned by the mean electrostatic potential, HSE06's valence-band top lies 0.62 eV below r²SCAN+rVV10's, and its conduction-band bottom 0.45 eV above r²SCAN+rVV10's, whose gap is 4.05 eV with the supercell's settings. Unless it is said below, a deep level stays put while those edges move, so its depth changes by that edge's shift.", "The defect's levels aren't settled, since at a charge of −3 and −4 the whole cell rearranged. Started from the same rearrangement, the perfect supercell falls by 0.40 eV in PBEsol, so at the search's rough settings the crystal itself isn't stable.", "The study goes on without counting those runs of the defect, so none of the numbers below is settled. That leaves no calculated state at a charge of −3 and −4, though one there may be stable. It may lie far lower, so any formation energy below may be far too high, and any charge beyond those that were calculated is a guess. Started from the distortion around one of the defect's states, the perfect supercell falls by 0.74 eV in PBEsol, and each state's energy may hold a gain of that kind. As the Fermi level rises through the gap, the defect's charge goes from +2 to +1, then 0, then −2. (+2/+1) lies 1.52 eV above the valence-band top and 3.59 eV below the conduction-band bottom. (+1/0) lies 1.89 eV above the valence-band top and 3.22 eV below the conduction-band bottom. (0/−2) lies 3.57 eV above the valence-band top and 1.55 eV below the conduction-band bottom. It takes more than one electron at once (negative U), and there the charge −1 lies 0.12 eV higher.", "At a charge of +2, one Se atom nearby moves 1.1 Å away from the site, and then has 3 O at 1.67 to 1.88 Å. At a charge of +1, with one unpaired electron and 56% of the atoms' spin on one Se, its nearest Se (at first 1.63 Å away) moves about 0.05 Å outwards. At a charge of 0, its nearest Se (at first 1.63 Å away) moves about 0.2 Å inwards. At a charge of −2, one Se atom nearby moves 1.3 Å towards the site, and then has 1 O at 1.80 Å.", "Formation energy, not settled: 0.93 eV with the Fermi level in mid-gap (−2.49 eV at the valence-band top and −2.17 eV at the conduction-band bottom), under the conditions of growth that favour the defect most, with a chemical potential, counted from the element at 0 K, of −1.12 eV for O, in equilibrium with elemental Se. Under the conditions that favour it least, it costs 0.02 eV more. Where the energy is below zero, the defect would form until it had moved the Fermi level.", "At a charge of +1 the defect can capture an electron from the conduction-band bottom, which frees 3.22 eV. Its luminescence isn't settled, since its levels aren't, so these numbers are only for information. The atoms then move, by 4.6 amu^½ Å in mass-weighted distance, and give 0.87 eV to phonons, so the emission peaks at 2.35 eV. Of that relaxation, 0.25 eV is the correction for the cell's size, mostly for the ions' polarisation beyond it. The motion and its forces are only those within the cell. By the forces that set off that motion, the phonons' mean energy is 60 meV, and so the Huang–Rhys factor is 15. That makes the band 0.54 eV wide at half its height in the cold, and 0.59 eV at 300 K. The two states' parabolas cross 1.6 eV up, which is the classical barrier to capture without light. Any error in HSE06's gap passes into these energies.", "At a charge of −3 and −4 at least one starting structure didn't settle, or rearranged the whole cell, and is left out. It didn't settle on every site, so a lower one may have been missed.", "These further numbers aren't settled. States at a charge of −3 and −4 aren't counted, since the whole cell rearranged. If they are counted, then by r²SCAN+rVV10's own states, at +2, +1, 0, −1, −2, −3 and −4, (0/−4) lies 1.63 eV below the conduction-band bottom, and the uncounted state at a charge of −3 misses being stable by 0.42 eV. A rearranged cell's energy may include the 0.40 eV that the perfect supercell gains too."]}, "run_times": {"this_property": ["Our DFT code, r²SCAN single point (24 atoms, 32 k-points): 18 s on 4 vCPUs (AMD EPYC).", "Our DFT code, r²SCAN single point (24 atoms, 120 k-points): 14 s on 16 vCPUs (AMD EPYC).", "Our DFT code, r²SCAN single point with band energies (24 atoms, 32 k-points, bands at 59 k-points): 22 s on 16 vCPUs (AMD EPYC).", "Our DFT code, r²SCAN single point with band energies, 3 runs (24 atoms): from 23 s (32 k-points, bands at 7 k-points) to 34 s (72 k-points, bands at 4 k-points) on 4 vCPUs (AMD EPYC), summing to 81 s.", "Our DFT code, HSE06 single point with band energies (24 atoms, 18 k-points, bands at 6 k-points): 2.0 min on 16 vCPUs (AMD EPYC).", "Our DFT code, r²SCAN DFPT Γ-point phonons, permittivity and Born charges with their ground state (24 atoms, 32 k-points, further k-points of its own for the field's response): 88 s on 16 vCPUs (AMD EPYC).", "pydefect, finite-size charge corrections, 20 runs: 2 to 4 s each on 4 vCPUs, summing to 46 s.", "Its runs, timed or not, include those on the perfect crystal, and any on an element, but not those behind its hull of competing phases."]}}